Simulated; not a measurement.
{"formula": "AlAs", "space_group": "F-43m", "property": "the optical frequencies, with the atoms that move in each", "method": {"name": "lattice dynamics at Γ, starting from the crystal as relaxed in HSEsol", "program": "our DFT code", "run_in": "HSEsol", "as_run": ["Our DFT code calculated the vibrations at Γ by perturbation theory in HSEsol, for the relaxed crystal."], "in_general": "The harmonic frequencies at the zone centre of the primitive cell are calculated in the ground state's own method and magnetic order, for a metal or an insulator. They leave out the longitudinal shift, anharmonicity and the rest of the zone, so they can't show that a crystal is stable. Against 15 or more crystals' measurements, r²SCAN's and HSE06's highest frequency was typically 2 or 3% off, more if soft. Our DFT code gives the force constants, or VASP the forces on displaced atoms, from which our own scripts take them. The scripts impose the crystal's symmetry and the acoustic sum rule, and find the modes."}, "notes": ["Our DFT code calculated the vibrations at Γ by perturbation theory in HSEsol, for the relaxed crystal."], "values": {"lowest_optical_vibration_at_Γ_in_cm⁻¹": 365, "highest_vibration_at_Γ_without_the_longitudinal_shift_in_cm⁻¹": 365}, "structure": {"cell": {"a": 5.652}, "sites": [["Al", "4a", 0, 0, 0], ["As", "4c", 0.25, 0.25, 0.25]], "relaxed_in": "HSEsol", "starting_structure": "a measured one from the Crystallography Open Database"}, "notes_on_the_results": {"notes": ["Optical vibrations at Γ in cm⁻¹: 365 (×3). Its kinetic energy is 74% Al and 26% As. In a polar crystal these are the transverse frequencies.", "Each element's frequency in cm⁻¹, if one of its atoms moved in every primitive cell, all in step, with the other atoms held, as a root mean square over sites and directions: Al 313 and As 188. That leaves out the forces between an atom and its own copies, the nearest 4.0 Å away, so an atom that moved alone could be far faster. The root mean square of all the frequencies at Γ, with the three acoustic ones as zero, is 258 cm⁻¹."]}, "run_times": {"this_calculation": ["Our DFT code, HSEsol DFPT Γ-point phonons with their ground state (2 atoms, 7×7×7 k-mesh): 29 s on 16 vCPUs (Intel Xeon)."]}}